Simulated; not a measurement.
{"property": "how strain changes a point defect's energies", "host": "rock-salt TaC", "formula": "TaC", "defect": "Zn on a site of Ta", "symbol": "Zn_Ta", "method": "Plane-wave PAW DFT, in a supercell of 128 sites with 6×6×6 k-points, Methfessel–Paxton smearing of 0.2 eV and the defect's own symmetry, at 0 K and without vibrations, dispersion or spin–orbit coupling. It started on that site and was rattled and relaxed, and no other site was searched. PBEsol relaxed the atoms to 0.005 eV/Å without strain, and to 0.01 at each strain of the series. r²SCAN and RPBE each moved the atoms again, without strain. Each method has its own lattice and elastic constants, and its cutoff's middle is 390 eV in PBEsol, 450 eV in r²SCAN and 390 eV in RPBE. Each relaxed cell was searched for lower electronic states of that symmetry. A strained one starts from the unstrained structure and magnetic order, so another form may come lower under strain. Dipoles come from the stress less the perfect supercell's, averaged over the defect's own symmetry.", "known_error": "On about 4×4×4 k-points the main method (PBEsol, or RPBE in Fe, Co and Ni) missed 63 measured volumes of solutes and vacancies in elemental metals by just over 25% of their mean size on average, with every clear sign right, which narrowly fails a mark that was set beforehand. It was worst in iron and for both vacancies that were checked, whose contractions came out about twice the measured ones. No compound was checked. The series' departures from straight lines depend on the k-mesh, and are unsure.", "definitions": "Strain and stress are positive in tension. The conventional cell's a lies along x and its b in the plane of x and y, and tensors are listed as xx, yy, zz, yz, xz and xy. The elastic dipole is minus the formation energy's slope in the strain, with the atoms' chemical potentials fixed. The relaxation volume is that energy's slope in the pressure, where 1 Å³ is 6.24 meV/GPa. It's the crystal's change of volume at a fixed number of sites. An atom's listed neighbours are only its nearest, and may leave out bonds that are over about a tenth longer. Under biaxial strain the crystal is a film on the named plane with a free face, and under uniaxial stress a bar along the named direction with free sides, both by linear elasticity.", "notes": [], "host_crystal": {"space_group": "Fm-3m", "a_b_c_Å": {"PBEsol": [4.439, 4.439, 4.439], "r²SCAN": [4.462, 4.462, 4.462], "RPBE": [4.495, 4.495, 4.495]}, "volume_per_atom_Å3": {"PBEsol": 10.93, "r²SCAN": 11.1, "RPBE": 11.36}, "bulk_modulus_GPa": {"PBEsol": 341, "r²SCAN": 336, "RPBE": 310}, "elastic_constants_in_PBEsol_GPa": {"C11": 774, "C12": 125, "C44": 185}}, "structure_in_PBEsol": {"point_group_within_0.04_Å": "m-3m", "in_words": "One Zn has 6 C at 2.24 Å, and lies on a site of Ta, which in the perfect crystal has 6 neighbours at a mean 2.22 Å.", "nearest_atoms_Å": ["Zn 0.00 0.00 0.00", "C 2.24 0.00 0.00", "C 0.00 0.00 -2.24", "C 0.00 0.00 2.24", "C 0.00 -2.24 0.00", "C 0.00 2.24 0.00", "C -2.24 0.00 0.00"]}, "Bader_charges_and_volumes_in_PBEsol": "Zn +1.00 e and 8.8 Å³; the perfect host's C -1.86 e and 10.9 Å³; the perfect host's Ta +1.86 e and 10.9 Å³", "elastic_dipole_eV": {"PBEsol": [-1.0, -1.0, -1.0, 0.0, 0.0, 0.0], "r²SCAN": [-0.7, -0.7, -0.7, 0.0, 0.0, 0.0], "RPBE": [-0.2, -0.2, -0.2, 0.0, 0.0, 0.0]}, "relaxation_volume_Å3": {"PBEsol": -0.5, "r²SCAN": -0.3, "RPBE": -0.1}, "slopes_of_the_formation_energy": {"meV_per_%_of_biaxial_strain": {"(0 0 1)": {"PBEsol": 16, "r²SCAN": 12, "RPBE": 3}}, "meV_per_%_of_strain_under_uniaxial_stress": {"[1 0 0]": {"PBEsol": 7, "r²SCAN": 5, "RPBE": 1}}}, "agreement_of_the_methods": "Each of the defect's volumes and slopes has 3 methods. Of the 1 that aren't close to zero, they agree on every sign, and their range is a median 79% of the largest size.", "series_in_PBEsol": {"hydrostatic_pressure": {"volume_change_%": [-1.5, 0.0, 1.5], "pressure_GPa": [5.29, 0.0, -4.95], "defect": {"change_in_formation_energy_meV": [-18, 0, 11], "mean_distance_from_Zn_to_its_6_nearest_C_Å": [2.224, 2.239, 2.254]}}, "biaxial_strain_on_(0 0 1)": {"strain_%": [-2.0, -1.0, 0.0, 1.0, 2.0], "stress_GPa": [-19.39, -9.12, 0.0, 8.07, 15.18], "volume_change_per_unit_strain": 1.68, "defect": {"change_in_formation_energy_meV": [-101, -33, 0, 1, -23], "mean_distance_from_Zn_to_its_6_nearest_C_Å": [2.207, 2.223, 2.239, 2.255, 2.273]}}, "uniaxial_stress_along_[1 0 0]": {"strain_%": [-1.0, 0.0, 1.0], "stress_GPa": [-7.78, 0.0, 7.0], "volume_change_per_unit_strain": 0.72, "defect": {"change_in_formation_energy_meV": [-16, 0, -3], "mean_distance_from_Zn_to_its_6_nearest_C_Å": [2.232, 2.239, 2.246]}}}, "run_times": ["PBEsol relaxation, in the DFT code (128 atoms): 35 s on 32 vCPUs (AMD EPYC).", "PBEsol relaxation and search for lower states of the perfect supercell, in the DFT code (128 atoms): 142 s on 32 vCPUs (Intel Xeon).", "PBEsol relaxation and search for lower states, in the DFT code (128 atoms): 315 s on 32 vCPUs (AMD EPYC).", "PBEsol relaxations and searches for lower states under strain of the perfect supercell, in the DFT code, 3 runs (128 atoms): 517 to 1,836 s each on 32 vCPUs (AMD EPYC, Intel Xeon).", "PBEsol relaxations and searches for lower states under strain, in the DFT code, 3 runs (128 atoms): 1,085 to 6,694 s each on 32 vCPUs (AMD EPYC, Intel Xeon).", "r²SCAN relaxation and search for lower states of the perfect supercell, in the DFT code (128 atoms): 193 s on 32 vCPUs (AMD EPYC).", "r²SCAN relaxation and search for lower states, in the DFT code (128 atoms): 971 s on 32 vCPUs (AMD EPYC 9755).", "RPBE relaxation and search for lower states of the perfect supercell, in the DFT code (128 atoms): 167 s on 32 vCPUs (Intel Xeon).", "RPBE relaxation and search for lower states, in the DFT code (128 atoms): 583 s on 32 vCPUs (Intel Xeon)."]}